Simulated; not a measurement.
{"formula": "Zr2GeSiS2", "space_group": "P-4m2", "property": "band gap", "method": {"name": "HSE06, without phonons or spin–orbit coupling", "program": "dft", "known_error": "In our tests HSE06 closed several narrow gaps, of up to 0.3 eV, and an optical one of 0.75 eV. A zero can also be false where the real crystal has a lower symmetry."}, "notes": ["The calculation keeps the crystal's symmetry, so it could miss a gap that needs orbitals or charges to order, or atoms to pair."], "values": {"band_gap_eV": 0.0}, "structure": {"cell": {"a": 3.594, "c": 8.097}, "sites": [["Zr", "2g", 0, 0.5, 0.2717], ["Ge", "1a", 0, 0, 0], ["Si", "1b", 0.5, 0.5, 0], ["S", "2g", 0, 0.5, 0.622]], "relaxed_in": "r²SCAN", "starting_structure": "a calculated one from the Open Quantum Materials Database"}, "ground_state": {"method": "r²SCAN", "program": "dft", "energy_above_hull_meV_per_atom": 3, "band_gap_eV": 0.0, "magnetic_order": "none"}, "notes_on_the_results": {"notes": ["The valence and conduction bands overlap, by at least 0.37 eV."]}, "run_times": {"this_property": ["HSE06 single point with band energies (6 atoms, 144 k-points, bands at 9 k-points): 16 s on 16 vCPUs (AMD EPYC)."]}}